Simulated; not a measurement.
{"formula": "C4H20N4O6P2Zn", "space_group": "P2_1/c", "property": "electric field gradients and quadrupole couplings", "method": {"name": "r²SCAN+rVV10", "program": "dft", "known_error": "In our tests on 74 crystals, 83 quadrupole couplings of various elements lay typically 10% from the measured ones, and within 25% four times in five, though small ones can be far off."}, "notes": ["The gradients are for atoms at rest. Vzz is the tensor's principal value of largest size. A coupling is the size of eQVzz/h, for the isotope's tabulated quadrupole moment Q (Stone, IAEA, INDC(NDS)-0833, 2021). A site's number counts its element's sites in the structure's order.", "Our tests had no ²H, and no ¹⁴N in a molecule. Where water or a CH₃, NH₃ or NH₄ group turns, a measured coupling is an average, and can be far smaller.", "The remaining notes are on the crystal's structure and ground state.", "The gap in r²SCAN+rVV10 is typically 20 to 30% too narrow, by our tests."], "caution": "Some of these results are doubtful; see the notes after them.", "structure": {"cell": {"a": 5.616, "b": 16.787, "c": 6.252, "beta": 89.72}, "sites": [["N", "4e", 0.1044, 0.1191, 0.9371], ["N", "4e", 0.2304, 0.5435, 0.2338], ["H", "4e", 0.0348, 0.7196, 0.7339], ["H", "4e", 0.0697, 0.0812, 0.4399], ["H", "4e", 0.1131, 0.6585, 0.1541], ["H", "4e", 0.1764, 0.1474, 0.0669], ["H", "4e", 0.2164, 0.6837, 0.5216], ["H", "4e", 0.2413, 0.1197, 0.8281], ["H", "4e", 0.2867, 0.4942, 0.1529], ["H", "4e", 0.3844, 0.5677, 0.2894], ["H", "4e", 0.4336, 0.1835, 0.3823], ["H", "4e", 0.4424, 0.2554, 0.2195], ["Zn", "2a", 0, 0, 0], ["C", "4e", 0.0947, 0.6656, 0.6505], ["C", "4e", 0.1157, 0.599, 0.0836], ["P", "4e", 0.2726, 0.6034, 0.8279], ["O", "4e", 0.2773, 0.5207, 0.7312], ["O", "4e", 0.416, 0.1981, 0.2314], ["O", "4e", 0.487, 0.1427, 0.6354]], "relaxed_in": "r²SCAN+rVV10", "starting_structure": "a measured one from the Crystallography Open Database"}, "values": {"sites": {"N1": {"Vzz_1e21_V_per_m2": -6.66, "asymmetry": 0.7, "Vzz_axis": "at 63° to the line to its nearest atom, an H", "isotope": "14N", "quadrupole_coupling_size_MHz": 3.29, "highest_NQR_line_MHz": 3.04}, "N2": {"Vzz_1e21_V_per_m2": -7.47, "asymmetry": 0.39, "Vzz_axis": "at 64° to the line to its nearest atom, an H", "isotope": "14N", "quadrupole_coupling_size_MHz": 3.69, "highest_NQR_line_MHz": 3.13}, "H1": {"Vzz_1e21_V_per_m2": 2.69, "asymmetry": 0.05, "isotope": "2H", "quadrupole_coupling_size_MHz": 0.186, "highest_NQR_line_MHz": 0.142}, "H2": {"Vzz_1e21_V_per_m2": 2.67, "asymmetry": 0.04, "isotope": "2H", "quadrupole_coupling_size_MHz": 0.185, "highest_NQR_line_MHz": 0.141}, "H3": {"Vzz_1e21_V_per_m2": 2.78, "asymmetry": 0.07, "isotope": "2H", "quadrupole_coupling_size_MHz": 0.192, "highest_NQR_line_MHz": 0.147}, "H4": {"Vzz_1e21_V_per_m2": 3.03, "asymmetry": 0.11, "isotope": "2H", "quadrupole_coupling_size_MHz": 0.209, "highest_NQR_line_MHz": 0.163}, "H5": {"Vzz_1e21_V_per_m2": 2.61, "asymmetry": 0.07, "isotope": "2H", "quadrupole_coupling_size_MHz": 0.18, "highest_NQR_line_MHz": 0.138}, "H6": {"Vzz_1e21_V_per_m2": 2.99, "asymmetry": 0.11, "isotope": "2H", "quadrupole_coupling_size_MHz": 0.207, "highest_NQR_line_MHz": 0.161}, "H7": {"Vzz_1e21_V_per_m2": 3.46, "asymmetry": 0.09, "isotope": "2H", "quadrupole_coupling_size_MHz": 0.239, "highest_NQR_line_MHz": 0.185}, "H8": {"Vzz_1e21_V_per_m2": 3.44, "asymmetry": 0.09, "isotope": "2H", "quadrupole_coupling_size_MHz": 0.238, "highest_NQR_line_MHz": 0.184}, "H9": {"Vzz_1e21_V_per_m2": 3.42, "asymmetry": 0.11, "isotope": "2H", "quadrupole_coupling_size_MHz": 0.237, "highest_NQR_line_MHz": 0.184}, "H10": {"Vzz_1e21_V_per_m2": 3.58, "asymmetry": 0.11, "isotope": "2H", "quadrupole_coupling_size_MHz": 0.247, "highest_NQR_line_MHz": 0.192}, "Zn": {"Vzz_1e21_V_per_m2": -5.09, "asymmetry": 0.81, "isotope": "67Zn", "quadrupole_coupling_size_MHz": 15.0, "highest_NQR_line_MHz": 4.1}, "C1": {"Vzz_1e21_V_per_m2": 2.3, "asymmetry": 0.1}, "C2": {"Vzz_1e21_V_per_m2": 2.54, "asymmetry": 0.14}, "P": {"Vzz_1e21_V_per_m2": -0.73, "asymmetry": 0.9}, "O1": {"Vzz_1e21_V_per_m2": 7.35, "asymmetry": 0.35, "isotope": "17O", "quadrupole_coupling_size_MHz": 4.55, "highest_NQR_line_MHz": 1.33}, "O2": {"Vzz_1e21_V_per_m2": -12.8, "asymmetry": 0.89, "isotope": "17O", "quadrupole_coupling_size_MHz": 7.91, "highest_NQR_line_MHz": 2.13}, "O3": {"Vzz_1e21_V_per_m2": 7.59, "asymmetry": 0.16, "isotope": "17O", "quadrupole_coupling_size_MHz": 4.7, "highest_NQR_line_MHz": 1.4}}}, "ground_state": {"method": "r²SCAN+rVV10", "program": "dft", "energy_above_hull_meV_per_atom": 129, "magnetic_order": "none"}, "notes_on_the_results": {"notes": ["By Löwdin's projections, N1's p orbital along the axis of Vzz holds 1.70 electrons, and the two across it 1.28 each on average; N2's p orbital along the axis of Vzz holds 1.72 electrons, and the two across it 1.26 each on average. These counts move charge from anions to cations, so they compare only between sites with like neighbours, and to about 0.03 electron. In our tests such counts followed large changes of a gradient, but not always those of about 10%.", "Where the asymmetry is near 1, Vzz's sign and axis say little."]}, "run_times": {"this_property": ["r²SCAN+rVV10 single point with electric field gradients (74 atoms, 72 k-points): 25 s on 16 vCPUs (AMD EPYC).", "r²SCAN+rVV10 single point (74 atoms, 72 k-points): 40 s on 16 vCPUs (AMD EPYC).", "Together these used 17 vCPU-minutes."]}}